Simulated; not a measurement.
{"formula": "Zr5N6", "space_group": "C2/m", "property": "optical response and colour of a metal", "method": {"name": "r²SCAN", "program": "dft", "known_error": "In our tests on 21 metals, its reflectance near 633 nm missed the measured one by 4 percentage points in the median, but by 19 to 28 in copper, TiN and AuAl₂, and in an earlier test by 38 in VN."}, "notes": ["The spectrum is that of independent particles, without local fields or spin–orbit coupling. The free electrons' damping isn't calculated, but taken as 0.1 eV. The transitions between bands are smeared by 0.1 eV, and their lifetimes, which would smooth peaks and dips, are left out.", "A reflectance is a flat surface's at normal incidence, and the colour is that of its mirror reflection in daylight. They and ε are means over polarisations. The film is free-standing and has that mean ε, and the sunlight is AM1.5G. The sphere is far smaller than the wavelength, and a value for a range is a mean over photon energy. The dip is the lowest clear local minimum from 390 to 750 nm, and its place is only rough.", "The lowest plasmon is taken as the first energy at which ε₁ rises through zero with an ε₂ under 2, or under 5 if that zero is sharp. The strongest peak of energy loss can lie far higher."], "values": {"unscreened_plasma_energy_of_free_electrons_eV": 4.51, "least_unscreened_plasma_energy_over_polarisations_eV": 4.11, "polarisation_of_plasmon_and_onset": "in the direction in which the crystal conducts best", "lowest_plasmon_eV": 1.95, "interband_onset_eV": null, "width_of_clear_window_above_plasmon_eV": 0.33, "reflectance_percent": {"450 nm": 28, "550 nm": 14, "633 nm": 14, "650 nm": 20}, "permittivity_at_633_nm": {"ε1": 1.4, "ε2": 2.0}, "dip_in_reflectance": {"wavelength_nm": 600, "reflectance_percent": 10}, "interband_ε2": {"0.5 eV": 23, "0.75 eV": 8.7, "1 eV": 3.4, "1.25 eV": 5.0, "1.5 eV": 3.5, "2 eV": 1.6, "3 eV": 7.1, "5 eV": 5.6}, "colour_CIELAB": {"L*": 46, "a*": 2, "b*": -23, "C*": 23}, "sunlight_absorbed_by_an_opaque_piece_percent": 54, "daylight_through_a_10_nm_film_percent": 79, "width_of_hyperbolic_range_eV": 0.0, "absorption_of_a_small_sphere_in_water_um2_per_um3": {"400 to 700 nm": 12, "700 to 1350 nm": 24}, "mean_interband_ε2_from_800_to_2500_nm": 7.3}, "structure": {"cell": {"a": 5.59, "b": 9.662, "c": 5.563, "beta": 109.37}, "sites": [["Zr", "2a", 0, 0, 0], ["Zr", "4g", 0, 0.34, 0], ["Zr", "4h", 0, 0.167, 0.5], ["N", "4i", 0.2356, 0, 0.7567], ["N", "8j", 0.2366, 0.175, 0.2395]], "relaxed_in": "r²SCAN", "starting_structure": "a calculated one from the Alexandria database"}, "ground_state": {"method": "r²SCAN", "program": "dft", "energy_above_hull_meV_per_atom": 28, "magnetic_order": "none"}, "notes_on_the_results": {"notes": ["The free electrons' plasma energy is 4.51 eV (5.0 at 50° from c, 4.4 at 30° from a and 4.1 along b). The plasmon is given for light polarised in the direction in which the crystal conducts best. With the transitions between bands, the lowest plasmon lies at 1.95 eV, where that polarisation's ε₁ rises through zero and ε₂, with the free electrons' part, is 1.1.", "Up to 8 eV, the mean ε₂ of the transitions between bands has local peaks of 5.1 at 1.3 eV and 7.1 at 3.0 eV. For light polarised in the direction in which the crystal conducts best, the ε₂ of the transitions between bands is already over 1 at 0.3 eV, the lowest energy that is looked at, so no onset is given. But it falls under 1 higher up. Counting only energies below 5 eV, it stays there longest from 1.63 eV, and that stretch ends at 2.28 eV. It stays under 1 from the plasmon up to 2.28 eV, which is a clear window of 0.33 eV.", "At 633 nm, depending on the polarisation, the reflectance runs from 10 to 17%, a contrast of 7 points.", "Between 0.5 and 5 eV, a small sphere of it in water absorbs with its most prominent peak at 1.68 eV, where its cross-section for each volume is 60 μm² per μm³ and ε is −3.5 + 1.4i for the polarisation that absorbs most. The sphere's plasmon needs ε₁ near −3.5 and a small ε₂.", "From 1.69 eV to 1.94 eV, ε₁ is negative for one polarisation and positive for another. But to count as hyperbolic it has to be larger in size than ε₂ in both, and no such range is 0.05 eV wide. Within that stretch it comes nearest at 1.86 eV, where ε is −1.0 + 1.2i at 50° from c and 1.7 + 2.1i at 31° from a."]}, "run_times": {"this_property": ["r²SCAN single point with independent-particle optics (11 atoms, 8×8×8 k-mesh, 71 empty bands): 17 min on 16 vCPUs (AMD EPYC)."]}}